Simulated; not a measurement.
{"formula": "MgCu5", "space_group": "P-62m", "property": "Bader charges", "method": {"name": "r²SCAN, with Bader's analysis of the density", "program": "our DFT code", "known_error": "In our tests on over 100 crystals, our DFT code's and VASP's mean charges of an element differed by 0.01 e in the median, and by about 0.3 e at most, in perchlorates, where our DFT code's match a calculation with all the electrons."}, "notes": ["Sites are numbered by element in the order of the structure's list, and are given only where an element's atoms differ by 0.05 e or more.", "A Bader charge is not an oxidation state: in a salt it's usually smaller, and in an alloy it also counts how the atoms share the space.", "Our own script averages the atoms' charges, and gives any maximum of the density on a bond between two like atoms of a non-metal or metalloid to those atoms.", "Electrons between the atoms, as in an electride, count as an atom's unless the density has a maximum there."], "values": {"mean_charges_e": {"Mg": 1.58, "Cu": -0.32}, "charges_of_unlike_sites_e": {"Cu1": -0.41, "Cu2": -0.25}, "mean_basin_volumes_Å3": {"Mg": 5.2, "Cu": 13.9}}, "structure": {"cell": {"a": 4.537, "c": 4.199}, "sites": [["Mg", "1a", 0, 0, 0], ["Cu", "2c", "1/3", "2/3", 0], ["Cu", "3g", 0.3607, 0, 0.5]], "relaxed_in": "r²SCAN", "starting_structure": "a calculated one from the Alexandria database"}, "ground_state": {"method": "r²SCAN", "program": "our DFT code", "energy_above_hull_meV_per_atom": 52, "magnetic_order": "none"}, "run_times": {"this_property": ["Our DFT code, r²SCAN single point with Bader charges (6 atoms, 1,452 k-points): 27 s on 4 vCPUs (Intel Xeon)."]}}